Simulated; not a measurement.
{"film": "amorphous InGaZnO₄", "defect": "one or two trapped holes", "series": "Trapped holes in amorphous InGaZnO₄, from site to site", "method": "Plane-wave PAW DFT in our DFT code, at the one k-point (¼, ¼, ¼) and at the film's own fixed lattice. r²SCAN found the structures, with the middle of a smooth cutoff at 330 eV in the searches and then at 540 eV. HSE06, DD-PBE0 and HISS are single points at those structures, at 510 eV. DD-PBE0 has 1/ε∞ = 0.276 of exact exchange, by the film's calculated ε∞, and HISS is a double range-separated hybrid. An even number of electrons was relaxed without spin, and then tested for a lower magnetic state in r²SCAN, but not in the hybrids. \"HSE06, relaxed\" is no single point, but has each structure converged again in HSE06. At each charge DFT relaxed starting structures about the site. Where a first round of those gave a form of the wanted sort, with an even number of electrons, a learned potential proposed more. The lowest form of that sort was taken, which needn't be the lowest in the cell. Where hops were searched, it then settled, step by step, into any lower minimum that it reaches with its charge kept, either over less than 0.2 eV or, if that minimum is no hop away, by a way no higher than its lowest hop. The film wasn't annealed about it. No atom comes or goes, and charge 0 is the perfect film. At +2 two O are bonded, as a peroxide. The first starts lay within about 3.5 Å of the chosen O, and were followed wherever they relaxed to. At +1 one hole is trapped, within 4.2 Å of the chosen O, and may lie on other atoms. A single hole counts as trapped if two atoms have at least 0.45 of its spin in r²SCAN, by Hirshfeld's moments. r²SCAN tends to spread a hole, and to distort the film too little about it. It may find none where a hybrid would, and the hybrids' single points may bind one too weakly. That, or a missed form, would make the correlation energy U too low. So a hole was also relaxed in HSE06 directly, with the metals pushed back from one O near the defect, and the spin set there. It began from r²SCAN's lowest minimum, or from the form with no hole, and r²SCAN's starts may include its result. In \"HSE06, relaxed\", levels and comparisons between sites take the lower of the two forms, unless that hole went over 4.2 Å away. Where it's over 0.1 eV the lower, those comparisons leave out the other methods' values that involve this charge, as a film's means always do. They leave out those values in every method where HSE06's hole didn't stay at the defect, and r²SCAN's lies over 0.2 eV above one that spread or went elsewhere. A formation energy has the Fermi level at the same method's conduction edge and has Kumagai and Oba's correction for a charge's images. A level (q/q′) is the Fermi level at which those charges' lowest forms tie. Unless they say otherwise, levels are counted from the same method's conduction edge in the perfect cell, with its atoms at rest, so a positive one is in the band. The valence edge is that cell's highest filled level, and a level under it means that the holes would rather be in the band. Two charges' forms may lie at different places, and what is calculated from both then includes the energy of that move. The edges are from a 2×2×2 mesh through Γ. Electrons that spread over more than a quarter of the atoms are the band's, and give no value. Atoms' charges and spins, lengths and harmonic wavenumbers are r²SCAN's, the last with all but the defect's own atoms held. A free energy adds the ideal gases, those atoms' modes and an O₂'s spin states, less the chosen O's three modes for each O of the film that those atoms include or replace, and no other change in the film's vibrations or edges. To see whether the glass itself had relaxed, each of r²SCAN's forms was undone and relaxed, which can miss a gain. A form one hop away wasn't, and may include one. It's the end of a hop that was recorded, and others may end lower. In, Ga and Zn count as bonded to O, F or N within 2.65, 2.35 and 2.5 Å, and to Cl within 0.35 more. Two anions are bonded within 2.1 Å, or 2.3 with Cl. A metal's count of O leaves out an added O₂. Its bond to O is broken or made if it passes that length by 0.15 Å on both sides. Coordinates are in Å from the middle of the defect's anions, or from the O that has most of a lone hole, as are a form's distances to the chosen site and to other forms. The film's change leaves out any atom that is added or taken out, with its bonds.", "film's_making": "The film is modelled by 8 cubic, periodic and stoichiometric cells of 168 atoms, with no surface and no hydrogen of their own. A learned potential cooled each from a melt, at 10 K/ps from 1,900 to 700 K, at no pressure. r²SCAN relaxed the cells to zero pressure, though a cube keeps a shear stress of about 1 GPa, and aged them: it put a vacancy (neutral, and +2) or a proton at each O, or a hydride beside each metal atom, relaxed, undid that and relaxed again, and kept any form that was over 0.04 eV lower with no O–O or metal–metal bond. A wider search can still find lower ones. A sputtered or ALD film isn't made so, and its structure may differ.", "known_errors": "At 30 sites of ten such defects in three compositions, r²SCAN's search was repeated with up to twice the starts and other random shakes. Of their 55 forms, 51 kept their energy within 0.05 eV. The other four differed by 0.3 to 0.5 eV (20 to 35% of r²SCAN's mean gap), two each way, so a search can miss a lower form. In cells four times as large, relaxed again in r²SCAN at the lower cutoff and with no new search, 55 formation energies moved by 0.13 eV, and 39 levels by 0.12 (root mean squares; both about 9% of that gap). Those of charged added O, of two holes and of two trapped electrons moved by up to 0.5. One lone hole spread further there. At the same structures, 16 r²SCAN levels differed in VASP by 0.04 eV, and 47 formation energies by 0.08 (root mean squares; 3 and 6% of that gap). From each method's conduction edge, 27 two-electron levels of added O, and of N, F or Cl in an O's place, lay on average 0.60 eV higher in r²SCAN than in the RPA with G₀W₀'s edge, and 0.42 higher in HSE06 (20 and 14% of G₀W₀'s gap). DD-PBE0's and HISS's differed from the RPA's by 2 and 4% of it (root mean squares).", "lab_check": "No energy or level of this defect in an amorphous film was compared with a measurement, so those and their trends with composition are unchecked. We found no sound measured energy of a peroxide of In, Ga or Zn. In crystals, the enthalpies of making Li₂O₂, SrO₂ and BaO₂ from their metals' oxides and O₂ were compared with measured ones, at 298 K and with r²SCAN's harmonic modes. HSE06's were too high by 0.29 eV for each added O (a root mean square; 49% of their size), which misses our bar of 0.2 eV, DD-PBE0's by 49%, HISS's by 41% and r²SCAN's by 27%. HSE06's changes between metals were off by 17% of the measured changes, within our bar of 50%. In crystalline β-Ga₂O₃ a spin resonance is put down to a hole that traps itself on one O, though that is disputed. r²SCAN's search found none there, which is a miss. HSE06's direct relaxation was added after that, and so doesn't count, but traps one, with its level 0.14 eV (3% of the gap) over the valence edge. HSE06's gap of amorphous InGaZnO₄ is 21% under measured ones, and DD-PBE0's and HISS's are 8 to 9% over.", "cell": {"atoms": "In24 Ga24 Zn24 O96", "side_Å": 12.93, "film's_density_g/cm³": 5.84}, "site": "cell 2, site 108, an O that was chosen for having the largest share of its cell's highest filled level in r²SCAN", "that_O_in_the_perfect_film": {"its_metals_(and_how_many_O_each_has)": "Zn at 1.97 Å (4 O), Ga at 1.99 Å (5 O), In at 2.13 Å (5 O), Zn at 2.16 Å (5 O)", "Bader_charge_e": -1.29, "electron's_potential_energy_over_the_mean_at_O_eV": 0.12, "atoms_within_3.5_Å_of_it_xyz": "O 0.00 0.00 0.00; Zn 0.27 1.95 -0.17; Ga 1.59 -1.11 -0.42; In -0.64 0.09 2.03; Zn -1.34 -1.18 -1.22; O 0.40 -1.84 -1.80; O 0.74 1.88 1.84; O 2.47 -0.57 1.27; O -2.40 0.31 -1.86; O -2.66 0.19 1.55; O 2.89 -0.25 -1.46; O -1.55 2.85 -0.11; O -1.78 -2.72 0.12; In -3.00 1.30 -0.16; Ga 2.43 1.05 2.10; O 1.81 -2.85 0.34; O -0.07 -1.51 3.13"}, "cell's_gap_eV": {"r²SCAN": 1.43, "HSE06": 2.58, "DD-PBE0": 3.53, "HISS": 3.49, "HSE06, relaxed": 2.64}, "calculated_static_permittivity_in_the_correction": 13.1, "charges": [{"charge": "+2", "starting_structures": "58, of which 4 shared their charge with a band, or had no bond to hold it", "it_is": "a peroxide ion", "bonds": ["O–O at 1.493 Å"], "its_anions": [{"atom": "O", "its_metals_(and_how_many_O_each_has)": "Ga at 1.89 Å (4 O), In at 2.35 Å (6 O)", "Bader_charge_e": -0.74}, {"atom": "O", "its_metals_(and_how_many_O_each_has)": "Zn at 2.01 Å (4 O), In at 2.21 Å (6 O)", "Bader_charge_e": -0.7}], "from_the_chosen_site_Å": 4.06, "film's_change": {"furthest_move": "O by 1.92 Å", "move_over_0.5_Å": "3 O, 1 Ga and 1 Zn", "bonds_broken": "1 In–O, 2 Ga–O and 2 Zn–O", "bonds_made": "1 In–O, 2 Ga–O and 2 Zn–O"}, "atoms_within_3.5_Å_xyz": "O -0.01 -0.52 0.53; O 0.01 0.52 -0.53; Ga -1.32 0.27 1.65; Zn 0.75 -0.74 -1.91; In 0.70 2.43 0.35; In 2.23 -0.92 1.10; O -0.30 1.78 2.16; O 2.44 -1.09 -0.93; O -2.97 0.61 0.91; O -0.72 -1.78 -2.56; O -0.92 2.95 -0.98; O 2.62 1.55 1.15; O -1.32 -0.98 2.99", "its_own_atoms'_wavenumbers_cm⁻¹": [879, 515, 455, 271, 239, 226], "formation_energy_eV": {"r²SCAN": 2.73, "HSE06": 3.18, "DD-PBE0": 4.0, "HISS": 4.08, "HSE06, relaxed": 3.21}, "of_which_the_images'_correction_in_r²SCAN_eV": 0.42}, {"charge": "+1", "starting_structures": "11, of which 8 spread the hole over many atoms", "atoms_with_at_least_0.1_of_the_hole's_spin": [{"atom": "O", "its_metals_(and_how_many_O_each_has)": "Ga at 1.90 Å (4 O), Zn at 1.99 Å (5 O), Ga at 2.03 Å (5 O)", "Bader_charge_e": -1.1, "spin": 0.36}, {"atom": "O", "its_metals_(and_how_many_O_each_has)": "Ga at 1.92 Å (5 O), Zn at 2.05 Å (5 O), In at 2.08 Å (5 O)", "Bader_charge_e": -1.07, "spin": 0.35, "from_the_first_Å": 2.39}], "from_the_chosen_site_Å": 2.9, "film's_change": {"furthest_move": "Zn by 0.27 Å"}, "atoms_within_3.5_Å_xyz": "O 0.00 0.00 0.00; Ga -0.17 1.65 0.93; Zn 0.60 -1.74 0.75; Ga -0.99 -0.50 -1.70; O -0.73 -2.15 -0.75; O 1.35 2.26 0.04; O 0.31 0.33 -2.72; Zn 1.76 1.19 -1.84; O -2.54 0.55 -1.22; O -0.15 1.07 2.68; O 2.52 -0.56 1.64; O -1.85 2.42 0.62; O -2.63 -0.96 1.87; In -3.25 0.65 0.82; O -0.13 -2.33 2.50; Zn -1.14 -0.81 3.13", "formation_energy_eV": {"r²SCAN": 1.6, "HSE06": 2.18, "DD-PBE0": 2.63, "HISS": 2.85, "HSE06, relaxed": 2.07}, "of_which_the_images'_correction_in_r²SCAN_eV": 0.11, "the_hole_as_it_relaxed_in_HSE06_directly,_with_that_method's_lengths_and_spins": {"atoms_with_at_least_0.1_of_the_hole's_spin": [{"atom": "O", "its_metals_(and_how_many_O_each_has)": "Ga at 1.89 Å (4 O), Ga at 2.01 Å (5 O)", "spin": 0.61}, {"atom": "O", "its_metals_(and_how_many_O_each_has)": "Ga at 1.98 Å (5 O), Zn at 2.00 Å (4 O), In at 2.17 Å (5 O), Zn at 2.37 Å (5 O)", "spin": 0.32, "from_the_first_Å": 2.29}], "from_the_chosen_site_Å": 2.4, "from_the_other_charges'_forms_Å": {"+2": 2.4}, "film's_change": {"furthest_move": "O by 0.52 Å", "move_over_0.5_Å": "1 O", "bonds_broken": "1 Zn–O"}, "formation_energy_eV": {"HSE06, relaxed": 2.23}}}], "between_the_charges'_forms_in_r²SCAN_Å": {"+2 and +1": 2.2}, "levels_from_the_conduction_edge_eV": {"(+2/0)": {"r²SCAN": -1.36, "HSE06": -1.59, "DD-PBE0": -2.0, "HISS": -2.04, "HSE06, relaxed": -1.61}, "(+2/+1)": {"r²SCAN": -1.13, "HSE06": -1.0, "DD-PBE0": -1.37, "HISS": -1.23, "HSE06, relaxed": -1.14}, "(+1/0)": {"r²SCAN": -1.6, "HSE06": -2.18, "DD-PBE0": -2.63, "HISS": -2.85, "HSE06, relaxed": -2.07}}, "those_levels_over_the_valence_edge_eV": {"(+2/0)": {"r²SCAN": 0.07, "HSE06": 0.99, "DD-PBE0": 1.53, "HISS": 1.45, "HSE06, relaxed": 1.03}, "(+2/+1)": {"r²SCAN": 0.31, "HSE06": 1.58, "DD-PBE0": 2.16, "HISS": 2.26, "HSE06, relaxed": 1.49}, "(+1/0)": {"r²SCAN": -0.16, "HSE06": 0.4, "DD-PBE0": 0.9, "HISS": 0.65, "HSE06, relaxed": 0.57}}, "correlation_energy_U,_the_second_electron's_level_less_the_first's_eV": {"r²SCAN": -0.47, "HSE06": -1.18, "DD-PBE0": -1.26, "HISS": -1.61, "HSE06, relaxed": -0.93}, "notes": ["In r²SCAN the level (+1/0) is under the valence edge, so that charge's holes would rather be in the band."], "note_on_the_runs": "A run of rough relaxations has up to four, with the time of all and the steps of the longest.", "run_times": ["rough r²SCAN relaxations of a search, in our DFT code, 36 runs (168 atoms): 65 to 2,800 s each on 4 vCPUs (AMD EPYC, Intel Xeon).", "relaxations with a learned potential, and not DFT (168 atoms): 6 s on one shared H100.", "r²SCAN relaxation and single point, in our DFT code, 3 runs (168 atoms): 148 to 1,296 s each on 8 vCPUs (AMD EPYC, Intel Xeon).", "single points in HSE06, DD-PBE0, HISS, with the search for lower states, in our DFT code, 3 runs (168 atoms): 41 to 141 s each on one H100.", "HSE06 relaxation and single point, in our DFT code, 3 runs (168 atoms): 27 to 89 s each on one H100.", "r²SCAN force constants by finite differences, in our DFT code, 2 runs (168 atoms): 185 to 798 s each on 8 vCPUs (AMD EPYC, Intel Xeon).", "HSE06 relaxation and single point, in our DFT code (168 atoms): 28 s on one H200.", "single points in r²SCAN, HSE06, DD-PBE0, HISS, with the search for lower states, in our DFT code (168 atoms): 114 s on one H200.", "single points in HSE06, with the search for lower states, in our DFT code (168 atoms): 34 s on one H200."]}